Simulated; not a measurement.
{"material": "amorphous SiO₂/largely crystalline HfO₂ with an oxide layer of 75% Mo and 25% P", "family": "dipole layers between amorphous silica and largely crystalline hafnia", "design": {"dopant": "Mo", "codopant": "P", "share": 25}, "added_cations_1e14_per_cm2": {"Mo": 5.44, "P": 1.81}, "method": "Learned potentials made this structure. NEP89 quenched the two films, and PET-MAD relaxed them, and then, with every mass set to 25 u, melted the middle of the stack at 5000 K, held it at 3200 K for 4.5 ps, cooled it to 1400 K in 9 ps and then to 100 K, and relaxed it. r²SCAN at 500 eV (PAW, Γ point, dipole correction) then relaxed it for up to 12 steps, towards 0.12 eV/Å. Atoms tagged 0 stayed where the potentials put them, and those tagged 2 moved as one body. The undoped stacks' and crystalline oxides' values were calculated beforehand in the DFT code, with the same PAW files. A threshold shift is the vacuum step of a blank, which is the same stack with a layer of HfO₂, less this stack's. In trials with P alone, no chain of bonds joined the silica to the hafnia in 3 of 16 cells. The shift of such a cell is that of two separate faces with the oxide between them, and not of a bonded gate stack.", "check_against_measurements": "This method missed its check: for six elements, differences between mean shifts were 0.32 V off, where 0.25 was allowed and predicting no change gives 0.44. That supports a large change's direction, and not its size. The other quantities are unchecked. No measured shift was compared for Mo. No measured shift was compared for P.", "limits": "There is no silicon channel, gate metal or fixed charge, and the layer was put at the interface by hand. The potentials have no explicit long-range electrostatics. PET-MAD's energies favour large dipoles more than r²SCAN's do, so it probably exaggerates differences between layers. The slab's free faces can set its gap. The melt's height is fixed by an assumed volume for each oxide, which the added thickness mostly repeats.", "note": "This is one small glass. Its step scatters from glass to glass by 0.6 to 1.2 V, depending on the layer, so only the mean of many is a prediction. A state's shares are as the DFT code divides it among the atoms, and another division would give other shares.", "zero_of_the_shifts": "The blank only adds HfO₂ to HfO₂, which should shift nothing, yet its vacuum step lies 0.26 ± 0.05 V from that of the stack with no layer, for an unknown cause. So the zero of these shifts is unsure by about that much, and those from the blank were mostly more negative than the measured ones. This layer's mean shift is negative from the blank and positive from the stack with no layer, so the calculation doesn't show which way it moves a threshold.", "r2SCAN": {"vacuum_step_hafnia_less_silica_eV": -1.473, "slab_gap_eV": 2.362, "highest_filled_state_shares": {"O": 0.94, "Si": 0.0, "Hf": 0.06, "Mo": 0.0, "P": 0.0}, "lowest_empty_state_shares": {"O": 0.37, "Si": 0.0, "Hf": 0.05, "Mo": 0.58, "P": 0.0}, "threshold_shift_V": -0.149, "largest_force_left_eV_per_angstrom": 0.439, "dopants": {"Mo": {"effective_coordination_number": 4.23, "oxygen_bond_angstrom": 1.81, "share_of_its_oxygens_on_Si": 0.12, "share_of_its_oxygens_on_Hf": 0.56}, "P": {"effective_coordination_number": 3.91, "oxygen_bond_angstrom": 1.54, "share_of_its_oxygens_on_Si": 0.25, "share_of_its_oxygens_on_Hf": 0.62}}, "Si_O_Si_bridges": 46, "oxygens_on_one_Si": 5, "O_O_bonds": 0}, "structure_from_the_learned_potentials": {"cell_angstrom": [10.5, 10.5, 31.0], "elements": "O Si O Si O O O Si Si Si Si O O O O O O O Si O O O O O O O O Si Si O O O Si Si Si Si O O O O O Si O Si Si O O Si O O O Si Si Si O O Si O O O O O O O O O O Si Si O O Si O O O O Hf O Hf O Hf O O O O O O O Hf O O O O Hf O Hf Hf Hf Hf Hf O O O O O O O O Hf Hf O O O O O O O O Hf Hf O O Hf O Hf O O Hf O Hf O Hf O O Hf O Hf O Hf Hf O Hf O O O Mo O O Mo O O O Mo O O O O O O O O O O P O Mo O O O Mo O P O Mo O", "tags": "1110001101110111100011001101110100101100111100011110000000010000010000011221121111111212211212212211222212111121112221121222222221121121221211221111111111111111111111111111111", "positions_angstrom": [[8.597, 4.847, 12.827], [3.442, 1.979, 12.194], [6.67, 2.409, 10.324], [8.991, 2.382, 6.579], [5.299, 9.043, 7.478], [9.316, 6.219, 5.493], [2.451, 0.867, 12.869], [8.901, 0.537, 11.665], [4.609, 7.704, 8.061], [2.05, 4.594, 11.83], [6.431, 2.175, 11.935], [1.747, 10.425, 10.506], [9.418, 9.768, 7.841], [10.385, 1.015, 12.143], [6.918, 5.624, 9.831], [2.43, 5.942, 12.741], [4.401, 5.106, 9.732], [3.86, 3.095, 8.367], [1.38, 1.75, 6.938], [6.755, 5.609, 5.486], [2.95, 3.479, 12.579], [4.897, 7.61, 9.648], [10.026, 8.776, 5.492], [5.055, 3.831, 6.227], [6.465, 3.537, 12.829], [8.774, 0.914, 10.085], [8.08, 2.36, 7.933], [5.468, 6.178, 10.229], [9.705, 5.408, 11.803], [9.912, 6.956, 12.215], [10.437, 7.407, 7.691], [7.674, 1.25, 12.44], [5.292, 5.45, 6.159], [2.692, 6.386, 6.51], [2.655, 0.893, 9.606], [8.342, 5.941, 9.119], [5.512, 6.358, 11.835], [9.422, 5.383, 10.191], [0.071, 2.704, 6.852], [8.96, 0.892, 5.875], [2.095, 4.52, 10.182], [1.263, 0.129, 12.045], [0.465, 4.462, 12.106], [10.095, 8.451, 11.68], [9.948, 10.167, 6.343], [8.339, 5.241, 7.678], [8.464, 3.611, 5.66], [7.541, 1.529, 9.231], [8.806, 9.425, 11.884], [0.839, 9.126, 12.469], [4.994, 1.556, 12.294], [4.161, 2.634, 6.845], [5.199, 0.071, 7.993], [8.218, 5.172, 6.059], [0.951, 0.298, 6.34], [2.693, 2.35, 6.173], [10.4, 7.28, 6.06], [2.547, 5.174, 7.603], [3.906, 0.121, 8.972], [10.392, 8.472, 10.078], [8.208, 7.57, 8.96], [5.4, 6.366, 7.526], [3.919, 6.022, 5.476], [6.625, 0.3, 8.701], [1.715, 1.569, 8.502], [3.174, 2.025, 10.603], [4.995, 1.237, 6.867], [9.597, 8.398, 8.691], [3.162, 4.442, 8.931], [3.12, 7.67, 7.404], [1.366, 6.71, 5.659], [7.593, 4.099, 13.808], [0.364, 0.899, 20.004], [1.816, 9.674, 25.52], [1.817, 6.176, 25.524], [8.332, 1.439, 19.389], [4.221, 4.487, 21.447], [1.815, 2.674, 25.52], [9.104, 0.97, 21.192], [0.193, 5.974, 21.859], [4.365, 0.759, 21.359], [2.966, 6.233, 21.608], [5.042, 2.632, 21.902], [5.455, 6.214, 21.84], [0.16, 9.679, 21.837], [4.222, 4.427, 23.51], [0.165, 9.304, 18.165], [9.471, 4.432, 23.509], [2.967, 7.925, 25.096], [1.226, 2.731, 18.333], [7.984, 2.822, 21.411], [9.475, 7.924, 23.511], [2.396, 4.082, 20.655], [2.964, 0.925, 25.093], [6.742, 0.927, 23.707], [6.668, 6.21, 20.103], [0.381, 9.674, 23.991], [5.632, 6.176, 23.995], [1.454, 6.052, 20.252], [9.177, 8.123, 21.438], [9.468, 0.931, 23.508], [1.496, 4.427, 23.706], [9.508, 9.678, 25.459], [9.506, 2.679, 25.46], [8.029, 4.703, 19.608], [9.509, 6.176, 25.466], [8.273, 7.619, 19.355], [4.356, 2.714, 14.676], [1.429, 9.57, 20.03], [7.06, 2.887, 19.46], [6.746, 4.428, 23.704], [0.256, 7.837, 20.182], [4.254, 2.714, 17.722], [5.337, 7.874, 19.843], [4.218, 0.926, 23.51], [7.068, 6.176, 25.523], [4.258, 9.677, 25.468], [0.153, 4.403, 19.724], [0.736, 4.479, 17.229], [8.213, 0.927, 25.092], [1.942, 8.057, 14.507], [4.258, 6.174, 25.464], [8.218, 7.925, 25.094], [1.501, 7.926, 23.704], [2.964, 4.424, 25.094], [7.065, 2.678, 25.521], [6.748, 7.925, 23.706], [5.628, 2.677, 23.994], [7.067, 9.675, 25.521], [9.211, 4.517, 21.319], [8.85, 7.844, 16.619], [5.629, 9.675, 23.995], [2.708, 1.683, 20.53], [5.571, 4.436, 19.992], [0.379, 2.677, 23.991], [8.136, 9.756, 21.306], [8.216, 4.427, 25.094], [1.493, 0.926, 23.704], [4.086, 8.271, 18.276], [0.381, 6.177, 23.994], [5.413, 9.476, 17.445], [4.06, 7.983, 21.436], [4.223, 7.932, 23.513], [4.255, 2.676, 25.463], [7.047, 7.878, 13.815], [1.248, 2.618, 20.101], [3.598, 0.775, 16.37], [7.109, 3.584, 17.342], [3.427, 2.612, 16.088], [2.538, 5.171, 18.246], [8.128, 2.939, 14.928], [4.901, 6.15, 18.081], [5.493, 7.621, 13.216], [3.233, 10.035, 18.803], [1.297, 5.617, 15.506], [4.835, 9.096, 12.717], [3.146, 7.099, 16.765], [7.265, 5.03, 15.185], [0.264, 6.372, 18.026], [2.654, 7.736, 19.676], [3.818, 4.777, 16.127], [0.097, 2.76, 21.702], [1.706, 3.129, 15.914], [3.669, 5.704, 17.314], [6.376, 1.241, 17.004], [4.969, 0.733, 17.756], [4.416, 6.795, 14.49], [5.381, 9.639, 21.913], [8.077, 6.307, 21.575], [9.653, 7.839, 18.091], [9.349, 4.343, 16.605], [7.94, 3.945, 16.159], [5.434, 1.23, 19.566], [2.529, 6.514, 14.555], [2.893, 9.687, 21.457]]}, "structure_after_r2SCAN": {"cell_angstrom": [10.5, 10.5, 31.0], "elements": "O Si O Si O O O Si Si Si Si O O O O O O O Si O O O O O O O O Si Si O O O Si Si Si Si O O O O O Si O Si Si O O Si O O O Si Si Si O O Si O O O O O O O O O O Si Si O O Si O O O O Hf O Hf O Hf O O O O O O O Hf O O O O Hf O Hf Hf Hf Hf Hf O O O O O O O O Hf Hf O O O O O O O O Hf Hf O O Hf O Hf O O Hf O Hf O Hf O O Hf O Hf O Hf Hf O Hf O O O Mo O O Mo O O O Mo O O O O O O O O O O P O Mo O O O Mo O P O Mo O", "tags": "1110001101110111100011001101110100101100111100011110000000010000010000011221121111111212211212212211222212111121112221121222222221121121221211221111111111111111111111111111111", "positions_angstrom": [[8.531, 4.779, 12.71], [3.477, 1.973, 12.287], [6.789, 2.457, 10.276], [8.991, 2.382, 6.579], [5.299, 9.043, 7.478], [9.316, 6.219, 5.493], [2.423, 0.814, 12.85], [8.899, 0.447, 11.627], [4.609, 7.704, 8.061], [2.0, 4.543, 11.751], [6.436, 2.094, 11.83], [1.753, 10.357, 10.463], [9.418, 9.768, 7.841], [10.373, 0.937, 12.105], [6.918, 5.619, 9.825], [2.289, 5.975, 12.569], [4.382, 5.098, 9.77], [3.86, 3.095, 8.367], [1.38, 1.75, 6.938], [6.755, 5.609, 5.486], [2.963, 3.531, 12.546], [4.892, 7.598, 9.647], [10.026, 8.776, 5.492], [5.055, 3.831, 6.227], [6.411, 3.402, 12.819], [8.788, 0.822, 10.048], [8.08, 2.36, 7.933], [5.471, 6.171, 10.224], [9.698, 5.35, 11.757], [9.92, 6.885, 12.208], [10.437, 7.407, 7.691], [7.655, 1.16, 12.37], [5.292, 5.45, 6.159], [2.692, 6.386, 6.51], [2.651, 0.9, 9.624], [8.342, 5.941, 9.119], [5.555, 6.369, 11.83], [9.442, 5.363, 10.148], [0.071, 2.704, 6.852], [8.96, 0.892, 5.875], [2.041, 4.511, 10.117], [1.267, 0.077, 11.995], [0.421, 4.355, 12.064], [10.114, 8.387, 11.681], [9.948, 10.167, 6.343], [8.339, 5.241, 7.678], [8.464, 3.611, 5.66], [7.579, 1.501, 9.209], [8.806, 9.34, 11.886], [0.866, 9.068, 12.447], [4.994, 1.449, 11.947], [4.161, 2.634, 6.845], [5.199, 0.071, 7.993], [8.218, 5.172, 6.059], [0.951, 0.298, 6.34], [2.693, 2.35, 6.173], [10.4, 7.28, 6.06], [2.547, 5.174, 7.603], [3.906, 0.121, 8.972], [10.394, 8.431, 10.078], [8.208, 7.57, 8.96], [5.4, 6.366, 7.526], [3.919, 6.022, 5.476], [6.625, 0.3, 8.701], [1.715, 1.569, 8.502], [3.029, 2.029, 10.677], [4.995, 1.237, 6.867], [9.597, 8.398, 8.691], [3.162, 4.442, 8.931], [3.12, 7.67, 7.404], [1.366, 6.71, 5.659], [7.636, 3.925, 13.694], [0.628, 0.423, 19.582], [2.115, 9.177, 25.079], [2.116, 5.68, 25.083], [8.593, 0.925, 19.018], [4.532, 3.986, 21.005], [2.113, 2.177, 25.079], [9.396, 0.473, 20.804], [0.516, 5.441, 21.409], [4.671, 0.224, 20.833], [3.296, 5.753, 21.112], [5.369, 2.126, 21.409], [5.774, 5.726, 21.407], [0.428, 9.234, 21.421], [4.52, 3.93, 23.07], [0.6, 8.85, 17.827], [9.77, 3.935, 23.068], [3.266, 7.428, 24.655], [1.6, 2.207, 17.951], [8.284, 2.327, 21.059], [9.773, 7.427, 23.07], [2.705, 3.552, 20.258], [3.262, 0.428, 24.652], [7.041, 0.43, 23.266], [6.997, 5.714, 19.688], [0.68, 9.178, 23.55], [5.931, 5.679, 23.554], [1.772, 5.587, 19.808], [9.444, 7.627, 21.02], [9.766, 0.434, 23.067], [1.795, 3.93, 23.265], [9.806, 9.182, 25.018], [9.804, 2.182, 25.019], [8.327, 4.197, 19.239], [9.808, 5.679, 25.025], [8.634, 7.156, 18.943], [4.191, 2.072, 14.091], [1.707, 9.115, 19.774], [7.299, 2.348, 19.186], [7.045, 3.931, 23.264], [0.586, 7.373, 19.852], [4.536, 2.17, 17.151], [5.692, 7.342, 19.346], [4.516, 0.429, 23.069], [7.367, 5.679, 25.082], [4.557, 9.18, 25.027], [0.462, 3.893, 19.259], [0.917, 3.984, 16.987], [8.512, 0.43, 24.651], [1.542, 7.826, 14.612], [4.557, 5.677, 25.023], [8.516, 7.428, 24.654], [1.8, 7.429, 23.263], [3.262, 3.927, 24.653], [7.364, 2.181, 25.08], [7.047, 7.428, 23.265], [5.927, 2.18, 23.553], [7.366, 9.178, 25.08], [9.513, 4.029, 20.905], [9.315, 7.404, 16.226], [5.928, 9.178, 23.554], [2.928, 1.121, 20.262], [5.834, 4.009, 19.517], [0.677, 2.18, 23.55], [8.421, 9.259, 20.908], [8.514, 3.93, 24.653], [1.791, 0.429, 23.263], [4.417, 7.742, 17.822], [0.679, 5.68, 23.554], [5.195, 9.026, 16.585], [4.403, 7.501, 20.982], [4.522, 7.435, 23.072], [4.554, 2.179, 25.022], [7.064, 7.58, 14.026], [1.544, 2.116, 19.725], [3.456, 0.334, 16.075], [7.319, 2.954, 17.091], [3.431, 2.093, 15.646], [2.827, 4.623, 17.897], [8.309, 2.68, 14.635], [5.146, 5.68, 17.519], [5.578, 7.61, 13.217], [3.953, 9.643, 18.736], [1.4, 5.173, 15.268], [5.265, 9.18, 12.687], [3.226, 6.568, 16.45], [7.381, 4.687, 15.181], [0.617, 5.917, 17.755], [2.95, 7.339, 19.22], [3.982, 4.229, 15.706], [0.384, 2.292, 21.28], [1.751, 2.663, 15.546], [3.864, 5.179, 16.871], [6.591, 0.559, 16.687], [5.085, 0.275, 17.36], [4.206, 6.909, 14.256], [5.694, 9.128, 21.443], [8.386, 5.823, 21.182], [10.05, 7.412, 17.727], [9.511, 3.905, 16.454], [8.118, 3.51, 15.972], [5.744, 0.864, 19.122], [2.388, 6.41, 14.401], [3.166, 9.133, 21.165]]}, "run_times": ["melt and quench of 2 cells with the learned potential PET-MAD, 64 runs (175 atoms): 2,249 to 5,786 s each on 4 vCPUs (AMD EPYC, Intel Xeon).", "r²SCAN relaxation, 127 runs (175 atoms): 171 to 1,363 s each on 16 vCPUs (AMD EPYC, Intel Xeon).", "HSE06 single point, 3 runs (175 atoms): 626 to 751 s each on 16 vCPUs (AMD EPYC).", "r²SCAN relaxation (175 atoms): 1,046 s on 16 vCPUs (Intel Xeon)."]}